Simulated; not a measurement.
{"material": "amorphous Sn₇₉Al₂₁ oxide", "family": "amorphous oxide semiconductors", "design": {"base": "Sn", "second": "Al", "second_percent": 21, "third": null, "third_percent": 0, "fourth": null, "fourth_percent": 0}, "nominal_atomic_percent": {"Al": 7.25, "O": 65.46, "Sn": 27.29}, "method": "One cell of this glass, which learned potentials quenched from the melt and DFT then relaxed. One cell's values scatter about the glass's. Springs kept the hot anions from pairing. So fast a quench leaves more disorder than a real glass has, and the composition may really crystallise or unmix. VASP then calculated the cells in r²SCAN+rVV10 at one k-point, without spin. A cell counts as relaxed if no force is over 0.15 eV/Å. A learned potential proposes how the ions follow a strain or a field, and directions in which it slides are pinned. That can leave one cell's modulus a fifth too high. The moduli are Voigt's averages, an upper bound. Neighbours are counted within 1.32 times the cation's usual distance to its three nearest anions, and their means are over the cations. The mean bond length averages each kind of bond's median. The formation energy is from the elements' crystals and molecules, whose runs had their own cutoff and k-meshes, with no correction. The electrons' responses are plain r²SCAN's. ε∞ is from our DFT code, by perturbation theory on a 3×3×3 mesh, with the cells as VASP had relaxed them. The ions' part of κ is VASP's, with Born charges from a finite field at one k-point. The spectrum is VASP's, of independent electrons on a 3×3×3 mesh, with the empty bands raised by HSE06's shift. Tauc's line is fitted where α is 30,000 to 200,000 per cm, and no gap is given where it ends well below the cells' lowest transitions. The index is at 633 nm, from our DFT code's ε∞, with that spectrum's dispersion.", "check_against_measurements": {"summary": "Against measurements on dense films and bulk glasses of oxides and oxynitrides, this method's mean error, and its root-mean-square error in a change, were: density 1% low and 5% (45 cases); Young's modulus 18% low and 21% (29 cases); index 1% high and 3% (34 cases); dielectric constant κ 3% low and 37% (76 cases); Tauc gap 13% low and 23% (31 cases, and 1 with no value). Over amorphous materials of all sorts, they were 1% high and 2% for 50 bond lengths, and 1% high and 13% for 53 coordination numbers. No formation energy or thermal conductivity was compared. Those cases had ε∞ from VASP's finite field at one k-point, so the index and κ with our DFT code's ε∞ haven't been compared with measurements.", "properties": {"density": {"bar": "met", "least_change_taken_as_resolved": "12%"}, "Young's modulus": {"bar": "missed, with an error in a change of 21% (23% among films), against a bar of 11% and 64% for predicting no change", "least_change_taken_as_resolved": "26%"}, "refractive index": {"bar": "missed, with an error in a change of 4.1% among films, against a bar of 3.5% and 19% for predicting no change", "least_change_taken_as_resolved": "7%"}, "dielectric constant κ": {"bar": "missed, with an error in a change of 37% (45% among films), against a bar of 15% and 90% for predicting no change", "least_change_taken_as_resolved": "57%"}, "mean bond length": {"bar": "missed, with an error in a change of 2.7% among films, against a bar of 2% and 22% for predicting no change", "least_change_taken_as_resolved": "4%"}, "mean coordination number": {"bar": "missed, with an error in a change of 13% (15% among films), against a bar of 10% and 69% for predicting no change", "least_change_taken_as_resolved": "17%"}}}, "atoms_in_the_cell": {"Al": 6, "O": 63, "Sn": 27}, "density_g_per_cm3": 6.12, "youngs_modulus_gpa": 117.856, "mean_coordination": 5.636, "mean_bond_length_angstrom": 2.029, "formation_energy_ev_per_atom": -1.958, "static_dielectric_constant": 14.861, "refractive_index": 2.062, "bulk_modulus_gpa": 113.45, "shear_modulus_gpa": 44.412, "electronic_dielectric_constant": 4.075, "hse06_gap_between_levels_at_gamma_ev": 2.634, "failures": [], "structure_from_the_learned_potential": {"cubic_cell_side_angstrom": 10.601, "positions_angstrom": {"Al": [[9.544, 9.575, 3.719], [3.071, 7.681, 5.752], [3.206, 5.505, 4.185], [5.377, 10.59, 1.011], [4.437, 3.538, 6.272], [6.472, 9.651, 9.366]], "O": [[5.198, 0.92, 2.622], [3.497, 4.709, 0.511], [3.825, 7.194, 4.113], [3.812, 9.642, 0.747], [8.414, 6.825, 1.822], [7.127, 7.526, 4.267], [5.367, 6.658, 1.818], [3.056, 7.286, 0.182], [2.623, 3.398, 6.14], [5.369, 3.203, 9.948], [6.005, 5.966, 9.585], [2.632, 3.95, 3.544], [7.185, 4.384, 3.689], [0.875, 0.998, 5.933], [10.502, 10.533, 2.568], [6.51, 9.238, 0.548], [2.006, 6.323, 2.528], [8.119, 9.687, 2.681], [10.445, 1.465, 8.449], [3.986, 9.235, 5.894], [5.856, 7.171, 6.471], [5.012, 3.585, 2.139], [1.392, 9.468, 10.462], [10.38, 8.067, 3.95], [6.276, 10.424, 5.188], [8.728, 6.21, 9.222], [8.576, 7.504, 6.758], [3.18, 1.512, 0.492], [3.008, 0.011, 8.427], [5.638, 2.478, 5.136], [9.074, 9.661, 5.429], [7.739, 2.177, 8.123], [7.182, 1.372, 0.793], [4.751, 4.887, 5.026], [7.051, 10.027, 7.673], [9.302, 3.528, 10.075], [7.306, 4.293, 0.748], [9.829, 4.601, 2.089], [4.008, 4.86, 7.608], [8.756, 10.063, 10.221], [0.055, 6.642, 0.763], [10.441, 3.921, 7.354], [0.294, 6.453, 7.097], [7.566, 4.782, 6.492], [5.434, 0.473, 9.806], [10.565, 2.92, 4.755], [5.259, 9.03, 2.81], [2.312, 2.751, 8.724], [4.891, 2.137, 7.401], [3.062, 7.497, 7.796], [8.304, 2.086, 2.926], [2.053, 1.645, 2.753], [3.285, 0.959, 5.161], [1.265, 3.74, 0.878], [0.199, 1.164, 0.363], [0.489, 9.402, 7.719], [2.671, 9.543, 3.002], [5.155, 8.51, 8.935], [9.686, 5.555, 4.536], [2.323, 6.031, 5.632], [8.285, 1.852, 5.606], [1.188, 5.067, 9.205], [1.619, 8.721, 5.597]], "Sn": [[4.009, 1.835, 9.206], [4.464, 10.269, 4.168], [1.861, 2.336, 4.626], [5.441, 4.997, 0.592], [4.905, 6.609, 8.15], [7.186, 8.784, 6.006], [6.562, 5.755, 5.074], [3.031, 3.12, 1.721], [8.899, 0.554, 1.413], [1.803, 0.086, 1.506], [1.867, 4.975, 7.305], [6.309, 2.541, 3.229], [6.925, 8.055, 2.197], [3.621, 7.881, 2.17], [10.416, 6.443, 2.856], [0.602, 2.952, 9.73], [10.395, 8.179, 6.172], [7.331, 2.747, 9.947], [9.118, 5.575, 7.429], [9.115, 3.79, 3.754], [1.784, 5.732, 0.412], [3.229, 8.881, 9.511], [8.964, 5.428, 0.383], [9.898, 2.113, 6.637], [10.495, 10.284, 9.372], [6.63, 1.335, 6.628], [2.298, 10.349, 6.579]]}}, "structure_relaxed_by_dft": {"cubic_cell_side_angstrom": 10.588, "positions_angstrom": {"Al": [[9.539, 9.571, 3.718], [3.077, 7.671, 5.748], [3.182, 5.504, 4.166], [5.381, 0.002, 1.003], [4.428, 3.537, 6.257], [6.48, 9.645, 9.354]], "O": [[5.188, 0.922, 2.612], [3.488, 4.701, 0.496], [3.83, 7.185, 4.115], [3.815, 9.641, 0.743], [8.398, 6.805, 1.827], [7.122, 7.524, 4.256], [5.359, 6.649, 1.813], [3.05, 7.279, 0.191], [2.616, 3.396, 6.127], [5.36, 3.199, 9.938], [5.995, 5.954, 9.577], [2.62, 3.943, 3.532], [7.17, 4.386, 3.673], [0.878, 0.987, 5.92], [10.5, 10.509, 2.559], [6.508, 9.229, 0.548], [2.01, 6.305, 2.548], [8.115, 9.678, 2.677], [10.423, 1.458, 8.435], [3.991, 9.227, 5.892], [5.842, 7.17, 6.457], [4.996, 3.579, 2.141], [1.39, 9.454, 10.447], [10.35, 8.048, 3.951], [6.276, 10.416, 5.179], [8.693, 6.148, 9.2], [8.567, 7.508, 6.766], [3.161, 1.512, 0.476], [3.013, 0.017, 8.419], [5.629, 2.476, 5.127], [9.078, 9.668, 5.429], [7.725, 2.182, 8.111], [7.164, 1.365, 0.79], [4.731, 4.876, 5.003], [7.057, 10.02, 7.664], [9.293, 3.51, 10.078], [7.296, 4.288, 0.758], [9.817, 4.585, 2.103], [4.007, 4.859, 7.591], [8.738, 10.046, 10.211], [0.055, 6.636, 0.775], [10.428, 3.912, 7.332], [0.299, 6.453, 7.103], [7.53, 4.785, 6.479], [5.433, 0.476, 9.786], [10.557, 2.907, 4.735], [5.257, 9.018, 2.812], [2.302, 2.749, 8.698], [4.88, 2.135, 7.385], [3.055, 7.489, 7.793], [8.295, 2.079, 2.916], [2.057, 1.631, 2.75], [3.291, 0.966, 5.151], [1.256, 3.73, 0.885], [0.197, 1.163, 0.363], [0.497, 9.39, 7.717], [2.66, 9.517, 2.996], [5.158, 8.503, 8.924], [9.665, 5.541, 4.562], [2.318, 6.028, 5.628], [8.274, 1.872, 5.588], [1.187, 5.061, 9.2], [1.623, 8.714, 5.584]], "Sn": [[4.003, 1.837, 9.189], [4.468, 10.261, 4.167], [1.864, 2.332, 4.612], [5.431, 4.987, 0.597], [4.905, 6.604, 8.14], [7.182, 8.776, 5.997], [6.532, 5.755, 5.052], [3.025, 3.112, 1.714], [8.89, 0.563, 1.417], [1.805, 0.078, 1.506], [1.862, 4.965, 7.297], [6.301, 2.542, 3.22], [6.919, 8.048, 2.192], [3.626, 7.87, 2.173], [10.396, 6.421, 2.87], [0.602, 2.948, 9.715], [10.39, 8.176, 6.176], [7.322, 2.749, 9.936], [9.105, 5.566, 7.392], [9.092, 3.78, 3.766], [1.78, 5.723, 0.42], [3.231, 8.871, 9.503], [8.956, 5.413, 0.39], [9.897, 2.099, 6.617], [10.479, 10.274, 9.364], [6.624, 1.339, 6.617], [2.304, 10.339, 6.571]]}}, "run_times": ["melt and quench on the learned potential PET-MAD-S 1.6, 2 runs (101 to 104 atoms): 5,962 to 11,098 s each on 4 vCPUs (AMD EPYC).", "r²SCAN response to a field in our DFT code, 4 runs (96 to 101 atoms): 25 to 32 s each on one H100."]}